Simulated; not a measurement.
{"formula": "SrFe2Ga9", "space_group": "P6/mmm", "property": "magnetic moments under pressure", "method": {"name": "r²SCAN, from cells of slightly less and more volume with the shape and atoms relaxed, at 0 K", "program": "dft", "known_error": "In our tests of r²SCAN on three strongly magnetic metals, the net moment's fall with pressure was within 12% of the measured one in two of them, but three times too small in YFe₂, and in 29 crystals whose d ln m/d ln V was 1 or more, another meta-GGA found no magnetic order in half, and typically differed by a factor of two in the rest."}, "notes": ["The remaining notes are on the crystal's structure and ground state.", "r²SCAN puts the magnetic metals Cr, Fe and Co too low in energy beside many of their compounds, so one that has been made can seem unstable, most of all where that element is among its competing phases.", "r²SCAN can give a metal moments that are too large, or that the real one lacks, and can choose the wrong order."], "structure": {"cell": {"a": 7.976, "c": 3.759}, "sites": [["Sr", "1a", 0, 0, 0], ["Fe", "2c", "1/3", "2/3", 0], ["Ga", "3f", 0.5, 0, 0], ["Ga", "6m", 0.2062, 0.4124, 0.5]], "relaxed_in": "r²SCAN", "starting_structure": "a calculated one from the Alexandria database"}, "values": {"log_moment_slope_with_log_volume": 2.9, "hydrostatic_bulk_modulus_GPa": 79.7}, "ground_state": {"method": "r²SCAN", "program": "dft", "energy_above_hull_meV_per_atom": 53, "magnetic_order": "antiferromagnetic"}, "notes_on_the_results": {"notes": ["With 2% less and more volume (steps of 0.02 in ln V), and the shape and atoms relaxed, in the same magnetic order, the pressure changes by +1.68 and −1.51 GPa, which is a bulk modulus of 79.7 GPa. Each 1% of volume changes a by 0.29% and c by 0.43%.", "The integral of the spin density's size, which is 0.27 μB per atom, changes by −5.50% when squeezed and by +6.12% when stretched, so d ln m/d ln V is 2.90."]}, "run_times": {"this_property": ["r²SCAN relaxation in a fixed cell, 7 runs (12 atoms, 637 k-points, spin-polarised): from 34 s to 1.9 min (both of those: 2 steps) on 16 vCPUs (Intel Xeon), summing to 8.9 min."]}}